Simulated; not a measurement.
{"formula": "Au8Ge3Bi3", "space_group": "C2/m", "property": "Mössbauer parameters", "of": {"nucleus": "197Au"}, "method": {"name": "r²SCAN", "program": "dft", "known_error": "Those of linear gold(I) were 11 to 38% too small, and those of square-planar gold(III) up to 1.9 mm/s off, most of all where the measured one is near zero."}, "notes": ["Spin–orbit coupling is left out, which can move the gradients at and beside Au and Bi. In our tests it moved some heavy elements' by next to nothing, and Bi's in Bi₂Se₃ by over half.", "Where the asymmetry is near 1, the signs and Vzz's axis say little.", "The line was fitted to shifts from −1.47 to +2.45 mm/s, so one outside that range may be further off."], "structure": {"cell": {"a": 16.344, "b": 4.25, "c": 9.921, "beta": 117.99}, "sites": [["Au", "4i", 0.1223, 0, 0.9045], ["Au", "4i", 0.1323, 0, 0.3652], ["Au", "4i", 0.3816, 0, 0.287], ["Au", "4i", 0.4719, 0, 0.8177], ["Ge", "2a", 0, 0, 0], ["Ge", "4i", 0.315, 0, 0.4723], ["Bi", "2c", 0, 0, 0.5], ["Bi", "4i", 0.2928, 0, 0.879]], "relaxed_in": "r²SCAN", "starting_structure": "a calculated one from the Alexandria database"}, "values": {"sites": {"Au1": {"isomer_shift_mm_per_s": null, "quadrupole_splitting_mm_per_s": 1.15, "Vzz_1e21_V_per_m2": 10.7, "asymmetry": 0.33, "Vzz_axis": "at 83° to its shortest bond (to Ge)"}, "Au2": {"isomer_shift_mm_per_s": null, "quadrupole_splitting_mm_per_s": 1.72, "Vzz_1e21_V_per_m2": 14.6, "asymmetry": 0.85, "Vzz_axis": "at 70° to its shortest bond (to Ge)"}, "Au3": {"isomer_shift_mm_per_s": null, "quadrupole_splitting_mm_per_s": 1.4, "Vzz_1e21_V_per_m2": 12.3, "asymmetry": 0.67, "Vzz_axis": "at 83° to its shortest bond (to Ge)"}, "Au4": {"isomer_shift_mm_per_s": null, "quadrupole_splitting_mm_per_s": 0.86, "Vzz_1e21_V_per_m2": 7.03, "asymmetry": 0.99}}}, "ground_state": {"method": "r²SCAN", "program": "dft", "energy_above_hull_meV_per_atom": 79, "magnetic_order": "none"}, "notes_on_the_results": {"notes": ["The parameters are for atoms at rest. Velocities are for the γ ray of 77.3 keV. The splitting has the sign of eQVzz, for the ground level's tabulated quadrupole moment Q of +547 mb (Stone, IAEA, INDC(NDS)-0833, 2021). A site's number counts its element's sites in the structure's order.", "At Au1 the isomer shift comes out as +2.57 mm/s.", "At Au2 the isomer shift comes out as +3.27 mm/s.", "At Au3 the isomer shift comes out as +3.03 mm/s.", "At Au4 the isomer shift comes out as +1.58 mm/s.", "At Au4 the asymmetry is so near 1 that the quadrupole splitting and Vzz have no sign.", "By Löwdin's projections in the DFT code, Au1's d orbitals hold 9.64 electrons, and dxy + dx²−y² − (dxz + dyz)/2 − dz² is −0.04, with z along the axis of Vzz; Au2's d orbitals hold 9.59 electrons, and dxy + dx²−y² − (dxz + dyz)/2 − dz² is −0.07, with z along the axis of Vzz; Au3's d orbitals hold 9.67 electrons, and dxy + dx²−y² − (dxz + dyz)/2 − dz² is −0.04, with z along the axis of Vzz. These counts move charge from anions to cations, so they compare only between sites with like neighbours, and to about 0.03 electron. A positive imbalance makes Vzz more positive, but uneven p orbitals, which aren't counted, often outweigh it.", "The isomer shift is against a source in Pt, from the density at the nucleus by a straight line that is fitted to the measured shifts of 12 sites. It misses those by nearly a fifth of their range, so the shift isn't given as a value."]}, "run_times": {"this_property": ["r²SCAN single point with electric field gradients (14 atoms, 735 k-points): 84 s on 16 vCPUs (Intel Xeon).", "r²SCAN single point with electric field gradients on a coarser k-mesh as a check (14 atoms, 324 k-points): 2.1 min on 4 vCPUs (Intel Xeon).", "r²SCAN single point (14 atoms, 324 k-points): 38 s on 16 vCPUs (Intel Xeon).", "Together these used 41 vCPU-minutes."]}}